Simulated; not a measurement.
{"formula": "La2FeSi2", "space_group": "C2/m", "property": "Bader charges", "method": {"name": "r²SCAN, with Bader's analysis of the density", "program": "our DFT code", "known_error": "In our tests on over 100 crystals, our DFT code's and VASP's mean charges of an element differed by 0.01 e in the median, and by about 0.3 e at most, in perchlorates, where our DFT code's match a calculation with all the electrons."}, "notes": ["Sites are numbered by element in the order of the structure's list, and are given only where an element's atoms differ by 0.05 e or more.", "A Bader charge is not an oxidation state: in a salt it's usually smaller, and in an alloy it also counts how the atoms share the space.", "Our own script averages the atoms' charges, and gives any maximum of the density on a bond between two like atoms of a non-metal or metalloid to those atoms.", "Electrons between the atoms, as in an electride, count as an atom's unless the density has a maximum there.", "The remaining notes are on the crystal's structure and ground state.", "r²SCAN puts the magnetic metals Cr, Fe and Co too low in energy beside many of their compounds, so one that has been made can seem unstable, most of all where that element is among its competing phases.", "A non-collinear magnetic order, of which none was calculated, may be lower.", "r²SCAN can give a metal moments that are too large, or that the real one lacks, and can choose the wrong order."], "caution": "The crystal's structure or ground state is in some doubt; see the notes after the results.", "values": {"mean_charges_e": {"La": 1.26, "Fe": -0.15, "Si": -1.19}, "charges_of_unlike_sites_e": {"La1": 1.34, "La2": 1.19, "Si1": -1.03, "Si2": -1.35}, "mean_basin_volumes_Å3": {"La": 24.4, "Fe": 16.1, "Si": 24.9}}, "structure": {"cell": {"a": 11.662, "b": 4.288, "c": 10.533, "beta": 119.45}, "sites": [["La", "4i", -0.0002, 0, 0.166], ["La", "4i", 0.1897, 0, 0.6006], ["Fe", "4i", 0.284, 0, 0.1329], ["Si", "4i", 0.3228, 0, 0.9279], ["Si", "4i", 0.4943, 0, 0.3755]], "relaxed_in": "r²SCAN", "starting_structure": "a calculated one from the Alexandria database"}, "ground_state": {"method": "r²SCAN", "program": "our DFT code", "energy_above_hull_meV_per_atom": 69, "magnetic_order": "antiferromagnetic"}, "notes_on_the_results": {"notes": ["The remaining notes are on the crystal's structure and ground state.", "In its magnetic order, a distortion strains the crystal by up to 0.2% and shifts atoms by up to 0.03 Å, which is averaged out in the structure that is given."]}, "run_times": {"this_property": ["Our DFT code, r²SCAN single point with Bader charges (20 atoms, 288 k-points, spin-polarised): 3.0 min on 16 vCPUs (AMD EPYC)."]}}